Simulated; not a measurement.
{"formula": "KNaNdNbO5", "space_group": "P4/nmm", "property": "lattice thermal conductivity", "of": {"temperature_K": 300}, "method": {"name": "the phonons' Boltzmann equation with three-phonon, four-phonon and isotope scattering, and wave-like tunnelling between branches, on forces from r²SCAN", "program": "Our DFT code, phono3py 4.13 and FourPhonon 1.3, with our own scripts for the force constants", "known_error": "In our test of r²SCAN near 300 K on 7 crystals with such strongly damped phonons, it was typically a factor of 1.4 from the measured value, and mostly too low."}, "notes": ["The crystal is taken as perfectly ordered, and any mixing of its elements on one kind of site, as in a solid solution, would usually lower the conductivity, and greatly if their masses differ widely.", "The conductivity is a mean over directions, for the perfect lattice as it is at 0 K, whether or not that survives to this temperature.", "The force constants were fitted to the forces in 66 randomly displaced supercells, with Born charges found by perturbation theory in our DFT code with r²SCAN.", "The strongest bonds set the cubic forces' share, which says little of a loosely held atom.", "The carriers' medians are weighted by the heat that each mode carries, and that of the free path needn't be the product of the other two. These medians follow whichever modes still carry the heat, so more scattering can raise them.", "Branches are counted from the lowest at each wavevector.", "The phonons' mesh has 405 wavevectors, and a listed mode's share of the heat is that of all its equivalent wavevectors together. The modes nearest Γ also stand for the longer waves that the mesh misses, so their shares, and those of the lowest frequencies, depend on the mesh.", "Tunnelling between branches is in the conductivity, and is left out of the shares of the heat and of the medians.", "The 4f levels of Nd, which scatter phonons and hold heat in a real crystal, are left out.", "An element's sites are numbered in the order in which the structure lists them.", "Wavevectors q are in the reciprocal axes of the conventional cell.", "Our tests of these vibrations against measurement had no crystal with a partly filled 4f shell in the core.", "The remaining notes are on the crystal's structure and ground state.", "Nd is calculated as trivalent, with its 4f electrons held in the core, so their moment and levels are left out. Its PAW file is pslibrary's, regenerated with an added f projector that was set by agreement with VASP.", "The gap in r²SCAN is usually too narrow, but the 4f levels that are left out, above all Pr's and Tb's, can really lie inside a wide gap, and make the real one narrower still."], "caution": "Some of these results are doubtful; see the notes after them.", "values": {"conductivity_W_per_m_K": 2.8, "conductivity_by_axis_W_per_m_K": {"a": 3.2, "b": 3.2, "c": 2.1}, "isotopically_pure_conductivity_W_per_m_K": 2.9, "conductivity_in_100_nm_grains_W_per_m_K": 2.1, "conductivity_by_axis_within_one_100_nm_grain_W_per_m_K": {"a": 2.4, "b": 2.4, "c": 1.5}, "frequency_below_which_heat_is_carried_in_100_nm_grains_cm-1": {"50%": 60, "90%": 384}, "percent_of_heat_by_the_lowest_three_branches_in_100_nm_grains": 57, "lattice_thermal_diffusivity_mm2_per_s": 1.3, "isochoric_heat_capacity_MJ_per_m3_K": 2.23, "heat_carriers": {"median_free_path_nm": 30, "median_speed_km_per_s": 2.6, "median_lifetime_ps": 8.6, "percent_of_heat_capacity_that_carries_half_the_heat": 0.54}, "frequency_below_which_heat_is_carried_cm-1": {"50%": 50, "90%": 308}, "percent_of_heat_by_frequency_cm-1": {"0 to 50": 52, "50 to 100": 25, "100 to 150": 4, "150 to 200": 4, "200 to 250": 3, "250 to 300": 1, "300 to 350": 2, "350 to 400": 2, "400 to 450": 1, "450 to 500": 1, "over 500": 5}, "percent_of_heat_by_branch": {"1": 21, "2": 24, "3": 24, "4": 2, "5": 4, "6": 2, "7 to 54": 23}, "modes_that_carry_the_most_heat": [{"branch": 3, "at": "q = (1/9, 0, 0)", "equivalent_wavevectors": 4, "frequency_cm-1": 41, "speed_km_per_s": 6.1, "lifetime_ps": 20, "percent_of_heat": 7.5}, {"branch": 2, "at": "q = (1/9, 0, 0)", "equivalent_wavevectors": 4, "frequency_cm-1": 17, "speed_km_per_s": 2.7, "lifetime_ps": 64, "percent_of_heat": 4.6}, {"branch": 3, "at": "q = (1/9, 0, 1/5)", "equivalent_wavevectors": 8, "frequency_cm-1": 52, "speed_km_per_s": 4.7, "lifetime_ps": 8.8, "percent_of_heat": 4.0}, {"branch": 1, "at": "q = (1/9, 0, 1/5)", "equivalent_wavevectors": 8, "frequency_cm-1": 26, "speed_km_per_s": 2.5, "lifetime_ps": 28, "percent_of_heat": 3.5}, {"branch": 2, "at": "q = (1/9, 0, 1/5)", "equivalent_wavevectors": 8, "frequency_cm-1": 33, "speed_km_per_s": 2.9, "lifetime_ps": 19, "percent_of_heat": 3.3}, {"branch": 1, "at": "q = (1/9, 0, 0)", "equivalent_wavevectors": 4, "frequency_cm-1": 16, "speed_km_per_s": 2.5, "lifetime_ps": 50, "percent_of_heat": 3.2}, {"branch": 3, "at": "q = (0, 0, 1/5)", "equivalent_wavevectors": 2, "frequency_cm-1": 40, "speed_km_per_s": 4.7, "lifetime_ps": 21, "percent_of_heat": 3.1}, {"branch": 3, "at": "q = (1/9, 1/9, 0)", "equivalent_wavevectors": 4, "frequency_cm-1": 50, "speed_km_per_s": 5.2, "lifetime_ps": 12, "percent_of_heat": 2.9}], "heat_capacity_weighted_anharmonic_linewidth_percent_of_frequency": 4.3, "cubic_forces_at_classical_thermal_displacements_percent_of_harmonic": 16, "four_phonon_percent_of_heat_carrying_phonons_scattering": 13, "tunnelling_percent_of_conductivity": 13}, "structure": {"origin_choice": 2, "cell": {"a": 5.736, "c": 8.247}, "sites": [["K", "2a", 0.75, 0.25, 0], ["Na", "2c", 0.25, 0.25, 0.2413], ["Nd", "2b", 0.75, 0.25, 0.5], ["Nb", "2c", 0.25, 0.25, 0.7439], ["O", "2c", 0.25, 0.25, 0.9667], ["O", "8j", 0.0199, 0.0199, 0.6725]], "relaxed_in": "r²SCAN", "starting_structure": "a calculated one from the Materials Project"}, "ground_state": {"method": "r²SCAN", "program": "our DFT code", "energy_above_hull_meV_per_atom": 0, "magnetic_order_without_4f_moments": "none"}, "notes_on_the_results": {"notes": ["The conductivity would be 19% higher without four-phonon scattering, and unchanged in the relaxation-time approximation.", "Our own correction for the longest sound waves, which phono3py's mesh samples poorly, gives 15% of the conductivity.", "The grains' walls are taken to scatter every phonon. The conductivity in grains includes 0.38 W/(m K) of tunnelling, which was calculated again with the walls' scattering added to the modes' widths. The values by axis within one grain include tunnelling.", "Tunnelling isn't calculated again for the mean values without four-phonon scattering and with one isotope of each element, but is held at 0.38 W/(m K).", "By the fitted force constants, the lowest optical mode at Γ is 65 cm⁻¹, moving the atoms mostly along c, with 90% of its kinetic energy on K; and the lowest mode of the waves that double the cell, at M, is 32 cm⁻¹, moving the atoms mostly along c, with 67% of its kinetic energy on K and 18% on O (13% on O2). Under 40 cm⁻¹ the fit can be off by tens of cm⁻¹, and can hide a weak instability. A mode can be low because its atoms are heavy, so these shares needn't show which atom is held most loosely.", "At 300 K its phonons are strongly damped. Heat then also shifts their frequencies, which is left out, and can change the value by a third or more.", "A separate calculation of its harmonic spectrum, by frozen waves, found no imaginary mode at its own wavevectors."]}, "run_times": {"this_property": ["Drawing of randomly displaced supercells: 2 s on 4 vCPUs (AMD EPYC).", "Our DFT code, r²SCAN single point, 62 runs: from 11 s (90 atoms, 4 k-points) to 30 s (90 atoms, 2×2×2 k-mesh) on 16 vCPUs (AMD EPYC), summing to 17 min.", "Our DFT code, r²SCAN single point, 8 runs (54 atoms, 6 k-points): 22 to 32 s each on 4 vCPUs (AMD EPYC), summing to 3.5 min.", "Our DFT code, r²SCAN DFPT permittivity and Born charges with their ground state (18 atoms, 36 k-points): 47 s on 16 vCPUs (AMD EPYC).", "phono3py and FourPhonon, phonon Boltzmann transport with three-phonon scattering and randomly sampled four-phonon processes, after a fit of force constants to given forces (18 atoms, 405 three-phonon q-points): 2.4 min on 16 vCPUs (AMD EPYC).", "Together these used 5.7 vCPU-hours."]}}